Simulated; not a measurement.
{"formula": "Si3N4", "space_group": "Fd-3m", "property": "sound speeds, the Debye temperature, and rough estimates of the thermal conductivity", "method": {"name": "Christoffel's equation for sound, starting from the crystal as relaxed in optB86b-vdW", "program": "VASP 6.6.1", "run_in": "optB86b-vdW", "by_quantity": ["Debye temperature, longitudinal speed of sound, transverse speed of sound: optB86b-vdW, from the elastic constants"], "in_general": "The elastic constants, from strained cells in the ground state's own method, give the speeds and the Debye temperature. Cahill's model gives the conductivity of a glass, and Slack's formula a rough one for the crystal, with no scattering calculated and the anharmonicity guessed from Poisson's ratio. In our test on 51 measured crystals, with r²SCAN's elastic constants, Slack's was typically off by a factor of 2.6, either way. The ground state's own program gives the stresses. Our own scripts fit the elastic constants to them, and apply the published formulas."}, "values": {"longitudinal_sound_speed_of_a_polycrystal_in_km/s": 12.65, "shear_sound_speed_of_a_polycrystal_in_km/s": 7.98, "Debye_mean_of_the_sound_speeds_in_km/s": 8.69, "highest_sound_speed_in_any_direction_in_km/s": 13.65, "lowest_sound_speed_in_any_direction_in_km/s": 6.51, "acoustic_impedance_of_a_polycrystal_in_MRayl": 50.2, "Debye_temperature_from_the_elastic_constants_in_K": 1273, "least_lattice_thermal_conductivity_at_300_K_by_Cahill's_model_in_W/(m_K)": 1.83, "lattice_thermal_conductivity_at_300_K_by_Slack's_formula_in_W/(m_K)": 115.9}, "structure": {"origin_choice": 2, "cell": {"a": 7.775}, "sites": [["Si", "8a", 0.125, 0.125, 0.125], ["Si", "16d", 0.5, 0.5, 0.5], ["N", "32e", 0.2574, 0.2574, 0.2574]], "relaxed_in": "optB86b-vdW", "starting_structure": "a calculated one from the Open Quantum Materials Database"}, "notes_on_the_results": {"notes": ["Sound, from the elastic constants by VASP's optB86b-vdW: in a polycrystal 12.65 km/s lengthwise and 7.98 in shear, from a bulk modulus of 298 GPa, a shear modulus of 252 GPa and a density of 3.97 g/cm³. Its acoustic impedance is 50.2 MRayl.", "The three waves' speeds in km/s are 11.48, 9.14 and 9.14 along a. Over all directions they range from 6.51 to 13.65.", "Debye temperature: 1273 K, from a mean speed of 8.69 km/s, which is over the single crystal's directions and weights the slowest waves most.", "Cahill's model gives 1.83 W/(m K) at 300 K for the conductivity that its lattice would have as a glass, which is roughly the least that it could have.", "Slack's formula gives 120 W/(m K) at 300 K, for 14 atoms in the primitive cell and a Grüneisen parameter of 1.18, which is only guessed from Poisson's ratio, 0.17. No scattering of phonons was calculated."]}, "run_times": {"this_calculation": ["The learned potential PET-OMat, finite-difference Hessian to precondition DFT's relaxation, 2 runs (14 atoms): 7 to 8 s each on 4 vCPUs (AMD EPYC).", "VASP, optB86b-vdW relaxation in a fixed cell for the elastic constants, 2 runs (14 atoms, 6×6×6 k-mesh, 3 steps): 93 s to 2.2 min each on 16 vCPUs (AMD EPYC).", "Together these used 62 vCPU-minutes."]}}